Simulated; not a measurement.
{"formula": "YAm2TaO6", "space_group": "P2_1/c", "property": "refractive index and optical absorption", "method": {"name": "r²SCAN by independent particles, moved to HSE06's gap, without excitons, local fields, phonons or spin–orbit coupling", "program": "dft", "known_error": "In our test on PbTe, whose gap spin–orbit coupling nearly closes, this method falsely made it a solar cell of 28% efficiency."}, "notes": ["Spin–orbit coupling, which is left out, splits a partly filled f shell, and may change the gap and this spectrum markedly.", "The onsets share the error of HSE06's gap. We have no test on such magnets, and in our tests on four magnetic dioxides of actinides HSE06 missed the measured gap by 0.3 eV on average.", "The remaining notes are on the crystal's structure and ground state.", "Nearly all the compounds of Am from which the hull is built are copies of like elements' compounds, so a missing competing phase is likelier than usual.", "A partly filled 5f shell has several states in r²SCAN, and a calculation can end in one that is up to 0.1 eV per atom above the lowest, with another gap and another ranking of the magnetic orders. In our tests against measurement, r²SCAN bound trivalent americium too weakly, by about 0.8 eV for each Am atom, and tetravalent by 0.4. So it can make americium divalent where it really isn't.", "The ground state's moments on americium are the spins alone, without the orbital moments that spin–orbit coupling brings. In trivalent americium, the usual kind, the orbital moment cancels the spin, so americium may really have no moment.", "r²SCAN puts the filled 5f levels of americium too high and the empty ones too low, so the real gap may be much wider than r²SCAN's, as it was by 1.5 to 2 eV in our tests of three dioxides.", "The ground state's two gaps alone don't show whether spin–orbit coupling has inverted the bands.", "With spin–orbit coupling a gap in r²SCAN is usually too narrow, unless the bands are inverted, so it needn't be nearer the real one than the gap without.", "r²SCAN can choose the wrong magnetic order, or give one to a crystal that really has none."], "caution": "Some of these results are doubtful; see the notes after them.", "values": {"refractive_index_at_long_wavelengths": 2.56, "electronic_permittivity": 6.54, "refractive_index_at_589_nm": 3.33, "refractive_index_at_589_nm_by_polarisation": {"along a": 3.28, "along b": 3.36, "perpendicular to the ab plane": 3.35}, "birefringence_at_long_wavelengths": 0.087, "birefringence_at_589_nm": 0.082, "abbe_number": null, "onset_of_direct_absorption_at_1_per_μm_eV": 1.76, "onset_above_band_gap_eV": 0.13, "onset_of_direct_absorption_at_10_per_μm_eV": 1.95, "direct_absorption_at_589_nm_per_μm": 19, "efficiency_of_an_ideal_solar_cell_0.5_μm_thick_by_direct_absorption_percent": 25.4}, "structure": {"cell": {"a": 5.779, "b": 5.896, "c": 10.013, "beta": 124.8}, "sites": [["Y", "2a", 0, 0, 0], ["Am", "4e", 0.266, 0.0461, 0.7503], ["Ta", "2d", 0.5, 0, 0.5], ["O", "4e", 0.1699, 0.0271, 0.2664], ["O", "4e", 0.2763, 0.6982, 0.0499], ["O", "4e", 0.3609, 0.2258, 0.0546]], "relaxed_in": "r²SCAN", "starting_structure": "a guess, made by putting other elements into another crystal's structure, with its cell estimated from like compounds, by learned potentials and a fit to DFT's volumes"}, "ground_state": {"method": "r²SCAN", "program": "dft", "energy_above_hull_meV_per_atom": 0, "magnetic_order": "antiferromagnetic"}, "notes_on_the_results": {"notes": ["Spin–orbit coupling takes much of r²SCAN's gap, so this spectrum, which lacks it, may be far from the real one.", "Every transition is moved up by 0.97 eV, which makes the least direct gap 1.71 eV, as in HSE06. The band gap in HSE06 is 1.63 eV, and without phonons nothing is absorbed between the two.", "The transition across r²SCAN's least direct gap, at Γ, is weak: its Kane energy 2|p|²/m is 0.05 eV, as a mean over polarisations. That is summed over the 2 transitions within about 0.03 eV of the lowest. No transition at that point up to 3.0 eV higher has a mean Kane energy of 1 eV.", "Some polarisation reaches 1 per μm at 1.72 eV, and at 1.82 eV all of them do, a spread of 0.10 eV. The first polarisation lies along b and the last nearly perpendicular to the bc plane, 90° apart.", "Up to 9 eV, the mean ε₂, smoothed by 0.1 eV, has peaks of 8.4 at 2.4 eV, 3.1 at 3.9 eV and 6.2 at 7.1 eV.", "Light of 589 nm lies above the direct gap, so the index there is the real part of a complex one, which we haven't tested and which can change fast with the wavelength. The mean index doesn't rise from 656 nm to 486, where it is 3.44 and 2.42, so it has no Abbe number.", "Sunlight (AM1.5G) offers 24.6 mA/cm² above the band gap of 1.63 eV, of which a film 500 nm thick on a mirror, with no reflection at its front, absorbs 20.8 by direct transitions. With only the radiative loss of a perfect absorber with that gap, a film's efficiency would be 25.4%. That is as uncertain as the absorption near the edge.", "The shift exceeds the gap that it corrects, so the strength of the absorption near the edge is uncertain. Where that absorption is strong, the index is uncertain too, even at long wavelengths. In a magnet one shift for all transitions is crude, and those within an ion's own shell, which colour many such crystals, are missing. With Am, spin–orbit coupling could lower the edge by anything from almost nothing to about 1.2 eV, and no value from this spectrum is corrected for that. If p, d or f levels of Am form a band edge, spin–orbit coupling mixes them, which can brighten a weak or forbidden transition, though not one that parity forbids, and can shrink the spread between polarisations. r²SCAN misplaces the f levels of Am, so the transitions from or to them are unreliable."]}, "run_times": {"this_property": ["HSE06 single point with band energies (20 atoms, 24 k-points, bands at 5 k-points, spin-polarised): 5.5 min on 16 vCPUs (Intel Xeon).", "PBEsol+U single point (20 atoms, 8 k-points, spin-polarised): 18 s on 4 vCPUs (Intel Xeon).", "HSE06 single point (20 atoms, 24 k-points, spin-polarised): 3.4 min on 16 vCPUs (Intel Xeon).", "r²SCAN single point with independent-particle optics, 2 runs (20 atoms, 150 k-points, spin-polarised): 3.2 min (1 k-point for the optics, 94 empty bands) and 26 min (129 empty bands, k·p interpolation between the k-points) on 16 vCPUs (Intel Xeon).", "Together these used 10 vCPU-hours."]}}